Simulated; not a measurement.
{"formula": "LaNi5H7", "space_group": "P6_3mc", "property": "plasma frequency and Fermi velocity", "method": {"name": "r²SCAN", "program": "The DFT code and BoltzTraP2 26.3.1", "known_error": "In our tests on 28 metals, its plasma frequencies missed the measured ones by 13% in the median and were mostly too high, most of all in the magnets Fe and FeSn, at 1.7 and 2.6 times the measured."}, "notes": ["BoltzTraP2 interpolated the bands from 318 irreducible k-points. The sums over the Fermi surface are at 300 K, without spin–orbit coupling. The plasma frequency is Drude's, unscreened. All electrons are taken to have one mean free path λ, which isn't calculated. Correlations that make electrons heavier are left out.", "These are the figures of the magnetic order that is given, and can change much with that order."], "caution": "The crystal's structure or ground state is in some doubt; see the notes after the results.", "structure": {"cell": {"a": 5.32, "c": 8.65}, "sites": [["La", "2a", 0, 0, 0], ["Ni", "2b", "1/3", "2/3", 0.011], ["Ni", "2b", "1/3", "2/3", 0.534], ["Ni", "6c", 0.5003, 0.4997, 0.2653], ["H", "2b", "1/3", "2/3", 0.195], ["H", "6c", 0.1512, 0.8488, 0.7461], ["H", "6c", 0.4937, 0.5063, 0.4566]], "relaxed_in": "r²SCAN", "starting_structure": "a calculated one from the Materials Project"}, "values": {"plasma_frequency_eV": 2.07, "rms_fermi_velocity_1e5_m_per_s": 2.1, "resistivity_times_mean_free_path_1e-16_ohm_m2": 25.3, "lowest_plasma_frequency_eV": 1.71, "highest_plasma_frequency_eV": 2.22, "resistivity_times_mean_free_path_along_best_axis_1e-16_ohm_m2": 22.3, "resistivity_times_mean_free_path_along_worst_axis_1e-16_ohm_m2": 34.9}, "ground_state": {"method": "r²SCAN", "program": "dft", "energy_above_hull_meV_per_atom": 80, "magnetic_order": "antiferromagnetic", "kind_of_order_is_decided_in_this_method": false}, "notes_on_the_results": {"notes": ["The plasma frequency is 2.22 eV in the ab plane and 1.71 along c, with a root mean square of 2.07. On their own k-mesh, these sums have 0.30 states per eV and atom at the Fermi level.", "The resistivity times λ is 22.3 × 10⁻¹⁶ Ω m² in the ab plane and 34.9 along c, with a harmonic mean of 25.3.", "The remaining notes are on the crystal's structure and ground state.", "The magnetic order is undecided, since the lowest states are too close to rank with confidence. DFT often gives a metal weak moments that the real one lacks, so this one's may not be real."]}, "run_times": {"this_property": ["r²SCAN single point with band energies, 5 runs (26 atoms, 600 k-points, spin-polarised): from 55 s (bands at 62 k-points) to 2.0 min (bands at 320 k-points) on 16 vCPUs (AMD EPYC), summing to 7.8 min.", "BoltzTraP2, band interpolation and Boltzmann transport, 3 runs (26 atoms, 16 bands): from 5 s (62 irreducible k-points) to 7 s (127 irreducible k-points) on 4 vCPUs (AMD EPYC), summing to 18 s.", "Together these used 2.1 vCPU-hours."]}}